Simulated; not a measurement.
{"formula": "Mg5Bi", "space_group": "R32", "property": "orbital make-up of the electronic states", "method": {"name": "r²SCAN, with Löwdin's projections of the states", "program": "our DFT code", "known_error": "In our tests on 61 crystals, our DFT code and VASP agreed within 0.05 eV on a centre and 1 point on a share nine times in ten, but another choice of orbitals often changes a share by 10 to 60% of itself, and typically moves a centre by 0.1 eV, or by 0.3 for an early metal's d and 0.7 for a metal's p."}, "notes": ["Our DFT code projects the states on free atoms' orbitals, made orthogonal by Löwdin's method, and our own script averages over energy, so counts and shares are approximate.", "A shell's centre is the mean energy of the middle 80% of its filled states, over all its element's atoms, and its marks are the means around their 10% and 90% points. Its count includes its share of the bonds, so a formally empty shell has one too.", "Energies are from the Fermi level, and states are counted down to −17 eV. A shell may have gaps between its marks, so its centre is a mean and needn't be a level. Weight in a distant band can pull a mark far out, and the centre too.", "Densities of states are of both spins, and are converged to about 5%, except beside narrow peaks and in dips. Those at the Fermi level are averaged over about 0.1 eV, so beside a steep edge they take in its tail.", "These states are calculated without spin–orbit coupling, which would split Bi 6p."], "caution": "Some of these results are doubtful; see the notes after them.", "structure": {"cell": {"a": 5.575, "c": 15.932}, "sites": [["Mg", "6c", 0, 0, 0.1695], ["Mg", "9d", 0.6691, 0, 0], ["Bi", "3b", 0, 0, 0.5]], "relaxed_in": "r²SCAN", "starting_structure": "a calculated one from the Alexandria database"}, "values": {"filled_shells": {"Bi 6s": {"electrons_per_atom": 2.0, "centre_eV": -11.5, "lower_mark_eV": -11.8, "upper_mark_eV": -6.7}, "Bi 6p": {"electrons_per_atom": 4.5, "centre_eV": -3.46, "lower_mark_eV": -5.6, "upper_mark_eV": -1.0}}, "states_at_the_fermi_level_per_eV_per_atom": 0.5, "mean_states_per_eV_per_atom_in_ranges_from_the_fermi_level": {"−1.5 to 0 eV": 0.39, "−0.3 to 0 eV": 0.45, "0 to 0.3 eV": 0.47, "0 to 1.5 eV": 0.44}, "shares_at_the_fermi_level_percent": {"Bi 6p": 18, "the rest": 82}, "states_at_the_fermi_level_per_eV_per_atom_of_its_element": {"Bi 6s": 0.012, "Bi 6p": 0.54}}, "ground_state": {"method": "r²SCAN", "program": "our DFT code", "energy_above_hull_meV_per_atom": 117, "magnetic_order": "none"}, "notes_on_the_results": {"notes": ["Within 1.5 eV of the Fermi level the density of states, per eV and atom and averaged over about 0.1 eV, is highest (0.50) at +0.05 eV. Within 1.5 eV of the Fermi level it is lowest (0.29) at −1.00 eV.", "The rest of the states lies in shells that aren't named, such as most elements' outer s, or in no orbital, as between the atoms. At the Fermi level it is so large that the named shells are a poor description. Most metals' empty p shells aren't projected on, so their neighbours' counts and shares take in part of that weight.", "The remaining notes are on the crystal's structure and ground state.", "Another structure of this formula, one from Alexandria in space group Cmmm, lies 41 meV per atom below the crystal."]}, "run_times": {"this_property": ["Our DFT code, r²SCAN single point with density of states (6 atoms, 8×8×8 k-mesh, 14×14×14 k-mesh for the density of states): 15 s on 16 vCPUs (Intel Xeon)."]}}